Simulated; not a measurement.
{"formula": "Mg2SnGeP4", "space_group": "I-4", "property": "point defect", "of": {"defect": "Al on Ge's site"}, "method": {"name": "r²SCAN supercell at one k-point, searched from several starting structures in PBEsol, corrected for its size, and set against HSE06's band edges", "program": "VASP 6.6.1, with our DFT code for the band edges and the permittivity, and pydefect 0.10.1 for the correction", "known_error": "Twenty-four acceptors' levels were 0.26 eV from measured ones on average, and mostly too deep, and localised holes were up to 0.8 eV too deep; formation energies were 0.5 eV off for Schottky and Frenkel pairs, nearly all in halides, and a like calculation of neutral oxygen vacancies was 0.8 eV off."}, "notes": ["Charges from +3 to −1 were calculated, in a supercell of 48 atoms whose images lie 10.8 Å apart. There, at one mean-value k-point, away from Γ, VASP relaxed 14 defect structures with PBEsol, and then, with r²SCAN, the best at each charge that the defect held. A relaxation stops, often at its first step in the second functional, once it is predicted to gain under 4 meV more in the first or 8 meV in the second, and that gain is counted. One that runs out of steps may have up to 50 meV left. The size correction (after Kumagai and Oba) uses a static permittivity of 10.5 to 11.1 by axis.", "Only the nearest neighbours are listed, so longer bonds may be left out.", "The remaining notes are on the crystal's structure and ground state.", "The gap in r²SCAN is typically 20 to 30% too narrow, by our tests."], "caution": "Some of these results are doubtful; see the notes after them.", "values": {"host_band_gap_eV": 2.27, "stable_charges": [0, -1], "further_charges_may_be_stable": true, "transition_levels": [{"charges": "0/-1", "above_valence_band_eV": 0.19, "below_conduction_band_eV": 2.08}], "formation_energy_with_fermi_level_at_valence_band_top_eV": {"+1": 1.67, "0": 1.31, "-1": 1.5}, "formation_energy_with_fermi_level_in_mid_gap_eV": 0.36, "growth_for_these_energies": {"favours_the_defect": "most", "chemical_potentials_from_elements_at_0_K_eV": {"Al": -1.3, "Ge": 0.0}, "in_equilibrium_with": ["the phases into which the crystal would decompose, in its place", "elemental Ge", "solid Mg₃P₂ from the Materials Project", "solid MgP₄ from the Materials Project", "solid AlP from the Materials Project"]}, "unpaired_electrons": {"0": 1, "-1": 0}}, "structure": {"cell": {"a": 5.827, "c": 11.085}, "sites": [["Mg", "2a", 0, 0, 0], ["Mg", "2c", 0, 0.5, 0.25], ["Sn", "2b", 0, 0, 0.5], ["Ge", "2d", 0, 0.5, 0.75], ["P", "8g", 0.2329, 0.2652, 0.6309]], "relaxed_in": "r²SCAN", "starting_structure": "a calculated one from the Open Quantum Materials Database"}, "ground_state": {"method": "r²SCAN", "program": "our DFT code", "energy_above_hull_meV_per_atom": 7, "magnetic_order": "none"}, "notes_on_the_results": {"notes": ["Aligned by the mean electrostatic potential, HSE06's valence-band top lies 0.28 eV below r²SCAN's, and its conduction-band bottom 0.11 eV above r²SCAN's, whose gap is 1.89 eV with the supercell's settings. These values leave out spin–orbit coupling, which hardly changes the ground state's gap. Unless it is said below, a deep level stays put while those edges move, so its depth changes by that edge's shift.", "At the level (0/−1) the hole is localised on a pair of P that were 3.89 Å apart, though it is at the point of spreading. Its energy is taken from the orbital that it empties, in the distorted cell with that orbital filled, since r²SCAN would spread it out, and moves with the valence-band top from r²SCAN to HSE06. In our tests holes that spread this far over their neighbours came out 0.2 to 0.3 eV too deep in a cell of the usual size. So this acceptor may really be shallow. It isn't known whether the defect can turn positive, since no starting structure put a second hole into the first one's distortion.", "At a charge of −1, it has 4 P at 2.35 Å, where Ge had 4 P at 2.34 Å. At a charge of 0 the defect has the localised hole. It is shared by two P, which close from 3.89 to 3.54 Å and hold 31% and 23% of its orbital.", "At a charge of +1 it or the atoms near it can rearrange, but the best such structure that was found misses being stable by 0.35 eV where it comes nearest: it has 4 P at 2.29 to 2.49 Å, where Ge had 4 P at 2.34 Å, and lies 0.5 Å off the site, and one P atom has moved 1.1 Å off its site, and two P have formed a bond of 2.28 Å.", "These energies put the crystal 7 meV per atom above its competing phases of other formulas, which is within the functional's error, so it is taken as level with them, which narrows the chemical potentials' range or fixes them.", "The following capture's numbers are only for information, and aren't settled, since the carrier is loosely trapped, and in GaN such a one's emission came out 0.8 eV too low. At a charge of 0 the defect can capture an electron from the conduction-band bottom, which frees 2.08 eV. The atoms then move, by 2.7 amu^½ Å in mass-weighted distance, and give 0.55 eV to phonons, so the emission peaks at 1.53 eV. Of that relaxation, 0.07 eV is the correction for the cell's size, mostly for the ions' polarisation beyond it. The motion and its forces are only those within the cell. By the forces that set off that motion, the phonons' mean energy is 32 meV, and so the Huang–Rhys factor is 17. That makes the band 0.31 eV wide at half its height in the cold, and 0.42 eV at 300 K. The two states' parabolas cross 1.1 eV up, which is the classical barrier to capture without light. Any error in HSE06's gap passes into these energies.", "With the Fermi level less than 0.77 eV below the conduction-band bottom its energy is below zero, so it would form until it had pushed the Fermi level back."]}, "run_times": {"this_property": ["Our DFT code, r²SCAN single point (8 atoms, 4×4×4 k-mesh): 5 s on 4 vCPUs (Intel Xeon 6975P-C).", "Our DFT code, HSE06 single point with band energies (8 atoms, 4×4×4 k-mesh, bands at 2 k-points): 51 s on 16 vCPUs (AMD EPYC).", "Our DFT code, r²SCAN single point with band energies (8 atoms, 5×5×5 k-mesh, bands at 4 k-points): 8 s on 4 vCPUs (AMD EPYC).", "Our DFT code, r²SCAN DFPT Γ-point phonons, permittivity and Born charges with their ground state (8 atoms, 75 k-points, 7×7×7 k-mesh for the density and further k-points of its own for the field's response): 69 s on 4 vCPUs (AMD EPYC 9R45).", "pydefect, finite-size charge corrections, 18 runs: 2 to 4 s each on 4 vCPUs, summing to 47 s.", "Its runs, timed or not, include those on the perfect crystal, and any on an element, but not those behind its hull of competing phases."]}}